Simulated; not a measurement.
{"material": "amorphous Ta₅₀La₃₀Nb₁₁Ti₉ oxide", "nominal_atomic_percent": {"La": 9.51, "Nb": 3.49, "O": 68.3, "Ta": 15.85, "Ti": 2.85}, "how_its_cells_were_made": "The learned potential PET-MAD-S 1.6 cooled 6 melts of about 99 atoms (starting temperature 4000 to 4400 K) at 88 to 96 K/ps, with its pressure corrected to DFT's, to 45% of their starting temperature, and then to 300 K in a few ps. VASP, in r²SCAN+rVV10 without spin, then relaxed each glass's atoms and volume at 0 K. Springs kept the hot anions from pairing. So fast a quench leaves more disorder than a real glass has, and the composition may really crystallise or unmix.", "cell": "Number 6 of 6. One cell's values scatter about the glass's.", "atoms_in_the_cell": {"La": 10, "Nb": 3, "O": 66, "Ta": 15, "Ti": 3}, "structure": {"method": "A learned potential's quench, last relaxed in r²SCAN+rVV10 by our DFT code.", "cubic_cell_side_angstrom": 11.039, "positions_angstrom": {"La": [[7.39, 8.38, 2.74], [6.56, 1.91, 5.11], [2.5, 0.59, 9.14], [9.23, 4.31, 3.13], [6.81, 1.91, 9.19], [7.4, 6.7, 9.7], [4.07, 1.31, 1.72], [3.93, 6.02, 4.49], [9.72, 10.4, 10.4], [3.58, 7.41, 8.31]], "Nb": [[5.34, 4.4, 7.07], [1.51, 4.99, 6.76], [4.76, 4.47, 10.25]], "O": [[10.56, 7.8, 9.85], [5.87, 5.73, 0.21], [11.03, 3.91, 9.8], [7.18, 0.83, 7.26], [10.62, 8.05, 6.4], [6.11, 0.8, 0.28], [10.59, 4.43, 6.99], [1.12, 10.56, 10.78], [5.01, 8.8, 7.1], [1.22, 6.53, 7.9], [5.34, 5.68, 8.77], [8.69, 1.67, 10.98], [2.95, 7.73, 0.17], [4.34, 5.64, 2.13], [2.08, 4.2, 2.06], [3.19, 7.8, 5.82], [5.18, 8.33, 3.98], [7.39, 4.1, 10.0], [7.69, 3.46, 1.45], [10.63, 1.82, 6.42], [0.66, 8.68, 3.94], [8.62, 0.14, 5.22], [2.86, 10.48, 5.11], [2.96, 4.91, 10.59], [5.55, 8.38, 9.58], [2.29, 7.05, 2.87], [5.68, 3.74, 3.5], [5.6, 10.7, 5.74], [5.74, 5.73, 5.87], [2.22, 2.23, 11.02], [8.74, 1.8, 3.1], [9.26, 5.5, 0.12], [8.48, 5.96, 7.81], [7.76, 9.07, 7.03], [4.79, 3.15, 8.91], [9.19, 5.82, 5.07], [1.68, 3.28, 7.79], [3.7, 10.44, 11.0], [0.04, 3.04, 4.0], [3.37, 5.32, 7.1], [5.9, 9.19, 1.19], [2.39, 4.15, 5.08], [10.14, 6.69, 2.67], [0.02, 10.67, 5.53], [5.05, 3.31, 0.71], [6.14, 0.98, 2.86], [0.84, 6.06, 5.22], [10.57, 3.33, 1.14], [8.41, 10.56, 1.57], [4.97, 0.0, 8.78], [9.11, 2.86, 8.76], [7.34, 10.3, 9.51], [8.64, 8.04, 0.59], [4.73, 2.98, 6.13], [1.84, 9.14, 8.49], [8.75, 3.07, 5.18], [7.12, 3.72, 7.11], [0.24, 1.1, 9.03], [7.26, 5.96, 2.64], [2.62, 1.68, 3.49], [10.1, 9.78, 8.06], [2.46, 10.22, 2.39], [0.04, 0.57, 3.24], [0.85, 5.82, 0.59], [9.05, 8.58, 4.58], [0.42, 8.56, 1.19]], "Ta": [[9.4, 9.64, 6.23], [2.09, 9.38, 0.77], [1.16, 3.75, 0.27], [2.68, 6.21, 1.37], [9.1, 3.61, 10.62], [1.27, 10.4, 4.05], [10.9, 2.64, 8.04], [7.63, 1.18, 1.67], [10.53, 7.2, 4.55], [10.28, 7.09, 0.68], [6.13, 4.64, 1.96], [9.97, 1.41, 4.65], [6.32, 10.22, 7.56], [4.31, 9.24, 5.33], [5.64, 9.96, 10.6]], "Ti": [[8.76, 4.75, 6.59], [1.79, 3.23, 3.67], [0.32, 8.22, 8.21]]}}, "density": {"method": "The volume that VASP's r²SCAN+rVV10 gave after the learned potential's quench.", "known_error": "It was 4% from the measured density (root mean square) in 45 oxide glasses and dense films.", "g_per_cm3": 6.89}, "thermal_conductivity": {"method": "Calculated by the harmonic theory of Allen and Feldman, in r²SCAN+rVV10 without spin, by our plane-wave PAW DFT code. That relaxed the cell's atoms again at its volume, to 0.003 eV/Å, and found its force constants by perturbation theory, at 500 eV and Γ. They were interpolated to 4×4×4 wavevectors, with the long-ranged forces of the Born charges. A mode's diffusivity sums its couplings to the others by the heat flux, and we gave that sum's delta function a Gaussian's standard deviation of 1.1 meV, which is four spacings of the lower half of the modes. The modes have Bose–Einstein statistics, and the structure is frozen at every temperature. Anharmonicity, the long free paths of sound waves, any electrons' heat and a film's interfaces are left out.", "known_error": "It usually reads low, and it failed its check on films. For about 55 bulk oxide glasses at room temperature, it gave a median 0.8 of the measured value, and 0.65 to 1.1 for eight in ten. About a quarter of those were measured as diffusivities, which we multiplied by our own heat capacities. For 19 oxide and nitride films the median was 0.8 too, but that range was 0.5 to 1.6, and it predicted the changes between one laboratory's films no better than assuming none. In–Zn and In–Ga–Zn oxides read 0.45 to 0.75, and no oxide of Hf or Zr could be checked. Other temperatures are nearly unchecked, and the cold values can be much lower still, as Si₃N₄'s was at 100 K.", "cautions": ["Some of these results are doubtful; see the notes after them."], "at_300_k_w_per_m_k": 0.708, "along_x_y_and_z_at_300_k_w_per_m_k": [0.723, 0.66, 0.741], "by_temperature_w_per_m_k": {"100 K": 0.369, "150 K": 0.497, "200 K": 0.591, "250 K": 0.659, "300 K": 0.708, "400 K": 0.771, "500 K": 0.806, "600 K": 0.828}, "notes_on_the_results": {"cautions": ["In this cell, some interpolated modes away from Γ are imaginary, and are left out."]}}, "dielectric_response": {"method": "Perturbation theory in r²SCAN+rVV10 by our DFT code, on a shifted 2×2×2 mesh, with the ions' part from the harmonic modes at Γ. One soft mode can dominate that part in a cell.", "known_error": "These weren't themselves checked against measurements. In 356 oxide cells both constants were a median 2% above those of a method in VASP, whose static constant erred by about 25% against measured oxides. That one was 1.6 to 1.8 times too high for five of nine films with much La or Zr, and only 0.4 to 0.6 of the four highest measured constants, those of Nb₂O₅, SrTa₂O₆, LaLuO₃ and a bismuth borate.", "electronic_dielectric_constant": 4.42, "static_dielectric_constant": 41.6, "mean_born_charges_e": {"La": 4.41, "Nb": 5.9, "O": -2.52, "Ta": 6.03, "Ti": 4.58}}, "run_times": ["r²SCAN+rVV10 relaxation, perturbation theory with a field and Allen–Feldman sums in our DFT code (97 atoms): 535 s on 16 vCPUs (AMD EPYC)."]}